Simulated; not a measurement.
{"step": "Ir(EtCp)(cod)* → Ir(cod)* + (EtCp)*", "covered_by": "CO*, 14 in the cell, or 7.7 a nm²", "abbreviations": {"EtCp": "ethylcyclopentadienyl, C7H9", "cod": "1,5-cyclooctadiene, C8H12"}, "face": "Ir(211)", "about": "Part of a network of reactions for the thermal atomic layer deposition of Ir on itself. The slab was cut from the crystal at rev-vdW-DF2's lattice (a = 3.859 Å), and is 8.5 Å thick, with its lowest 50% of atoms held. It has (111) terraces three atoms wide, between (100) steps. In rev-vdW-DF2's tests of this slab with Cl, CO and an adatom, a finer k-mesh than the energies' moved an energy of adsorption by up to 0.008 eV (0.4%), a wider cell (where the site was the same) by 0.009 eV (0.5%), and more held layers by 0.02 eV (1.2%), where the percentages are of those energies' mean size.", "method": "Plane-wave PAW DFT in our DFT code. rev-vdW-DF2 made the structures and vibrations, from starts that learned potentials proposed, and r²SCAN+rVV10, optB88-vdW and RPBE are single points on those structures. optB88-vdW is close kin to rev-vdW-DF2, so their agreement shows little. RPBE has no dispersion, so it binds large fragments too weakly, to the slab and to each other. A star marks what is adsorbed. Energies are electronic, with no zero-point energy unless they say so. PET-MAD ran with D3 dispersion. The slab is Ir120, with its lowest 60 atoms held, in a cell of 1.82 nm² by 30 Å, with a dipole correction. Its k-mesh is 2×2 shifted for structures and 2×2 shifted for energies, which are extrapolated from a Gaussian smearing of 0.2 eV. Each energy had a search for lower electronic states. rev-vdW-DF2's also tested for a magnet, and the other methods have spin only where it found one. In a bond or a structure the slab's atoms are marked (s) and the layer's (l), and z is from the slab's highest atom under the layer alone. Atoms count as bonded within 1.22 times the sum of their covalent radii plus 0.1 Å, and hollows of different stacking aren't told apart. Wavenumbers are with the slab held still, so by the reduced mass the stretch of a bond to one of its atoms is too low, by up to about half where that atom is much the lighter. The layer is held still too, so the stretch of a heavy atom's bond to one of its light atoms can be several times too low. The layer's copies are spectators, and whatever the equation names is added to them. Every structure has that same count, which stay whole on the slab but are arranged anew, and its energy is taken against the layer alone, as its own search arranged it, which needn't be the lowest way. What is added can squeeze the spectators into the rest of a small cell, which can cost more than on a wide face at this coverage. Only a metal atom that is added, bare or in a complex, may bond to spectators, and not if one of its ligands is their like. Any other bond to one counts as another species, and so as another step. Whether such a layer would form, or last at a process's temperature, isn't tested here. Each reactant and product is at its lowest found, in a cell of its own with the whole layer. But Ir(EtCp)(cod)* was sought by landing the free molecule, so a lower form may lie behind a barrier. A path may pass through such a form, and the values still count from the given one.", "the_layer_alone_in_rev-vdW-DF2": {"copies_by_their_bonds": {"C to 1 Ir": 14}}, "search": "The learned potential PET-MAD began 32 scans, tried tops in 32 further arrangements of the spectators, and refined the lowest. A further search put DFT's top on the clean face among the spectators. DFT tried only the lowest few paths, and a lower one may exist. Moves between sites, of the spectators too, are taken to be faster than the step.", "known_errors": ["Against 15 barriers of small molecules on Ru, Rh, Ir and NiAl, derived from measurements (three are those of functionals that match molecular beams, one of them RPBE), the mean absolute error was 0.41 eV (46% of the mean size) in rev-vdW-DF2, 0.50 (55%) in r²SCAN+rVV10, 0.35 (39%) in optB88-vdW and 0.16 (18%) in RPBE. On average rev-vdW-DF2 put the 7 from the gas 0.56 eV (77%) too low, the 5 splittings on the surface 0.29 eV (31%) too low and the 3 recombinations 0.28 eV (22%) too high. In rev-vdW-DF2, 29 differences between them of over 0.2 eV (0.87 on average) were 58% off, and 86% had the right sign. So rev-vdW-DF2 missed our pass mark (0.2 eV and 25%, with differences under 50% off and 85% right in sign). RPBE met it. Trends between faces are barely tested. No measured case had a halogen, a precursor or a large ligand, or was on Mo or a silicide.", "In all 26 whole reactions that were checked against tabulated enthalpies (of metal halides, carbonyls and RuO₄), all four methods put the way from the gaseous precursor to the film too far uphill, by a mean 1.6 to 1.9 eV a molecule (47% to 57% of the mean size). Their spread doesn't show this error, and how it's shared among the steps is unknown.", "That check is of clean faces. Among spectators only two values were checked, water's binding among O on Ru and CO's barrier to burning among O on Rh (with 0.44 of a layer, against the measured 0.5), and the mean absolute error was 0.18 eV (20% of the mean size) in rev-vdW-DF2, 0.33 (37%) in r²SCAN+rVV10, 0.18 (21%) in optB88-vdW and 0.27 (30%) in RPBE. These are too few for a pass.", "A lower arrangement may exist. A fragment that is no step's reactant has seldom had such a start.", "Of 161 random states and tops on covered faces, a search twice as long from another seed found one lower by over 0.1 eV for 29 (18%), by 1.12 eV at most, and only a higher one for 25. It found one for 1 of the 2 that had none.", "In 14 random cases with no spin in the narrower cells, VASP's r²SCAN+rVV10 gave the saddles' heights over their two ends within 0.008 eV of this program's on average (1.0% of their mean size), and 0.04 eV at worst."], "outcome": "The top is a saddle that was converged on DFT's forces, with a negative curvature along its mode. DFT relaxations from its two sides gave the structures before and after it. Those could stop at 0.05 eV/Å, so either may be a shelf and no true minimum. It's the highest point of a path of several stages, not all of which DFT followed. The reactants are still whole on both sides of this saddle, so it only changes how they're bound. A further search went on from there towards the products, and its top lies 0.21 eV lower in rev-vdW-DF2, though that is no converged saddle.", "top_above_the_reactants_eV": {"covered": {"rev-vdW-DF2": 1.02, "r²SCAN+rVV10": 0.91, "optB88-vdW": 0.99, "RPBE": 1.41, "range": "0.50 eV, 46% of their mean size (0.11 eV without RPBE)"}, "clean": {"r²SCAN+rVV10": 0.57, "optB88-vdW": 0.53, "RPBE": 0.15}}, "top_above_the_free_molecule_eV": {"covered": {"rev-vdW-DF2": -0.86, "r²SCAN+rVV10": -1.41, "optB88-vdW": -1.09, "RPBE": 2.19, "range": "3.60 eV, 259% of their mean size (0.55 eV without RPBE)", "signs": "differ, but only by RPBE's"}, "clean": {"rev-vdW-DF2": -3.81, "r²SCAN+rVV10": -4.58, "optB88-vdW": -3.63, "RPBE": -0.46}}, "rise_of_the_top_from_the_clean_face_eV": {"r²SCAN+rVV10": 3.17, "optB88-vdW": 2.54, "RPBE": 2.65, "signs": "agree"}, "rates": {"about": "By transition-state theory, at kT/h over the highest in free energy of the top and the two sides, with no tunnelling, diffusion or count of equivalent paths. Where two fragments meet, a constant is per site, and is to be multiplied by both coverages. The adsorbate's atoms vibrate harmonically on a rigid slab, with imaginary modes and those under 50 cm⁻¹ raised to that, which understates the entropy of what is loosely bound. They leave out the layer's own vibrations and the entropy of its arrangements. The products apart have no energy here, so no rise to them is counted.", "°C": [200, 300, 400], "forward": {"rev-vdW-DF2_zero_point_change_to_the_top_eV": -0.05, "rev-vdW-DF2_prefactor_over_the_top_at_300_°C_per_s": "7.4e+12", "log10_rate_constant_per_s": {"rev-vdW-DF2": [2.5, 4.3, 5.6], "r²SCAN+rVV10": [3.7, 5.3, 6.5], "optB88-vdW": [2.9, 4.7, 5.9], "RPBE": [-1.6, 0.9, 2.7], "range": [5.3, 4.4, 3.8], "range_without_RPBE": [1.2, 1.0, 0.9]}}, "from_the_gas": {"about": "Of an ideal gas that is trapped at every collision, and then either leaves or takes this step, on 15 sites a nm². It assumes a free way to where the path begins, which may be a ready hole in the layer, so the real chance may be orders of magnitude lower.", "collisions_per_site_and_s_at_10_Pa": [4100.0, 3700.0, 3400.0], "log10_chance_per_collision_if_the_way_in_is_free": {"rev-vdW-DF2": [0.0, 0.0, -0.1], "r²SCAN+rVV10": [0.0, 0.0, 0.0], "optB88-vdW": [0.0, 0.0, 0.0], "RPBE": [-29.6, -25.4, -22.4], "range": [29.6, 25.4, 22.4], "range_without_RPBE": [0.0, 0.0, 0.1]}}}, "in_rev-vdW-DF2": {"apart": {"Ir(EtCp)(cod)*": "C to 1 Ir (×3)"}, "along_the_path": {"before": {"eV_against_the_top_on_the_structures_mesh": -0.91, "parting_Ir1–C14_Å": 2.42, "bonded": "C to 1 Ir (×4)"}, "top": {"eV_against_the_top_on_the_structures_mesh": 0.0, "parting_Ir1–C14_Å": 2.3, "bonded": "C to 1 Ir (×4)"}, "after": {"eV_against_the_top_on_the_structures_mesh": -0.39, "parting_Ir1–C14_Å": 2.3, "bonded": "C to 1 Ir (×4); Ir to a spectator's O"}}, "at_the_top": {"bonds_to_the_slab_Å": {"C10–Ir(s)": [2.19], "C12–Ir(s)": [2.17], "C14–Ir(s)": [2.24], "C16–Ir(s)": [2.2]}, "own_bonds_Å": {"C2–C6": 1.52, "C6–C9": 1.49, "C9–C10": 1.45, "Ir1–C12": 2.46, "C10–C12": 1.46, "Ir1–C14": 2.3, "C12–C14": 1.5, "C9–C16": 1.42, "C14–C16": 1.47, "Ir1–C18": 2.08, "Ir1–C20": 2.08, "C18–C20": 1.45, "C20–C22": 1.51, "C22–C25": 1.54, "Ir1–C28": 2.11, "C25–C28": 1.52, "Ir1–C30": 2.09, "C28–C30": 1.44, "C30–C32": 1.51, "C18–C35": 1.53, "C32–C35": 1.54}, "bader_charge_e": 0.68, "bader_charges_e": {"Ir1": 0.53, "C2": 0.03, "C6": 0.04, "C9": -0.01, "C10": -0.1, "C12": -0.17, "C14": -0.24, "C16": -0.11, "C18": -0.06, "C20": -0.06, "C22": 0.05, "C25": 0.05, "C28": -0.07, "C30": -0.07, "C32": 0.06, "C35": 0.05}, "work_function_eV": {"the_layer_alone": 6.36, "with_it": 4.71}, "wavenumbers_cm-1": "47i 26 32 50 54 60 68 96 114 123 163 173 173 215 244 256 259 291 327 344 365 396 419 439 476 492 507 535 566 577 605 669 676 685 724 735 769 774 790 817 820 822 833 865 887 890 920 932 960 963 968 983 988 991 1002 1032 1045 1049 1056 1066 1143 1150 1156 1165 1193 1201 1211 1217 1224 1257 1278 1279 1283 1291 1312 1316 1342 1345 1350 1361 1365 1393 1414 1426 1427 1432 1438 1442 1451 1466 2874 2912 2916 2921 2922 2957 2964 2969 2973 2984 2987 2998 3005 3007 3019 3022 3030 3053 3068 3142 3177", "to_the_nearest_spectators_Å": ["H17–C(l) 2.34", "H15–O(l) 2.44", "H11–C(l) 2.47"], "structure_Å": "Ir1 0.00 0.00 3.93; C2 -5.17 0.48 2.87; H3 -6.20 0.26 3.19; H4 -5.23 1.11 1.97; H5 -4.70 1.08 3.67; C6 -4.41 -0.80 2.59; H7 -4.90 -1.36 1.77; H8 -4.45 -1.50 3.45; C9 -2.97 -0.61 2.24; C10 -2.00 -1.67 2.08; H11 -2.14 -2.64 2.55; C12 -0.69 -1.06 1.81; H13 0.27 -1.55 1.99; C14 -0.90 0.42 1.86; H15 -0.14 1.20 1.76; C16 -2.32 0.65 2.14; H17 -2.75 1.55 2.55; C18 -1.15 0.86 5.43; H19 -2.11 1.20 5.02; C20 0.00 1.69 5.13; H21 -0.19 2.57 4.50; C22 1.24 1.80 5.98; H23 2.00 2.32 5.39; H24 1.04 2.43 6.87; C25 1.77 0.41 6.39; H26 2.86 0.46 6.52; H27 1.36 0.10 7.36; C28 1.45 -0.62 5.33; H29 2.31 -0.99 4.75; C30 0.29 -1.48 5.37; H31 0.38 -2.45 4.86; C32 -0.77 -1.42 6.45; H33 -0.39 -1.88 7.39; H34 -1.61 -2.05 6.12; C35 -1.27 0.02 6.70; H36 -2.32 -0.01 7.02; H37 -0.70 0.50 7.51; Ir(s) -1.48 -1.85 -0.04; Ir(s) -2.05 0.81 -0.03; C(l) -2.00 3.61 1.74; O(l) 1.38 3.05 2.27; C(l) -0.47 -4.27 1.75"}}, "notes": ["Ir(EtCp)(cod)* is bound differently on the clean face (Ir to 5 Ir; C to 1 Ir (×5)), so the two faces' values are of unlike states.", "The two faces' tops are bound in unlike ways, so their difference includes a change of path.", "In RPBE the reactant lies above the free molecule at this structure, so barriers and rates from that state mean little there."], "doubts": ["The barrier to getting through the layer from the gas has no estimate here, and may be what limits this step."], "notes_on_the_results": {"doubts": ["Ir(EtCp)(cod)* on the clean face has a ring that lies on the slab, and holds its Ir by only one carbon, so it's well on the way to splitting."]}, "run_times": ["a search for a fragment's layers with the learned potential PET-MAD (196 atoms): 5,091 s on 16 vCPUs (AMD EPYC).", "anneals by molecular dynamics, and relaxations with a learned potential, and not DFT (148 atoms): 40 s on one shared H100.", "relaxations with a learned potential, and not DFT (148 atoms): 1 s on one shared H100.", "rev-vdW-DF2 relaxation of a slab in our DFT code, 4 runs (148 atoms): 504 to 1,521 s each on 16 vCPUs (AMD EPYC, Intel Xeon).", "rev-vdW-DF2 single point on a slab in our DFT code, with a search for lower electronic states, 3 runs (148 atoms): 193 to 638 s each on 16 vCPUs (AMD EPYC, Intel Xeon).", "a search for a fragment's poses with the learned potential PET-MAD (157 atoms): 911 s on 16 vCPUs (AMD EPYC).", "a search for a step's saddles with the learned potential PET-MAD, 4 runs (157 to 185 atoms): 2,234 to 4,308 s each on 16 vCPUs (AMD EPYC, Intel Xeon).", "a search for a fragment's poses among spectators with the learned potential PET-MAD (185 atoms): 801 s on 16 vCPUs (AMD EPYC).", "rev-vdW-DF2 search for a saddle and its ends in our DFT code, with the learned potential PET-MAD choosing the steps, 2 runs (185 atoms): 9,595 to 9,737 s each on 16 vCPUs (AMD EPYC, Intel Xeon).", "r²SCAN+rVV10 single point on a slab in our DFT code, with a search for lower electronic states, 2 runs (148 to 185 atoms): 797 to 937 s each on 16 vCPUs (Intel Xeon).", "optB88-vdW single point on a slab in our DFT code, with a search for lower electronic states, 2 runs (148 to 185 atoms): 216 to 264 s each on 16 vCPUs (Intel Xeon).", "RPBE single point on a slab in our DFT code, with a search for lower electronic states, 2 runs (148 to 185 atoms): 79 to 314 s each on 16 vCPUs (AMD EPYC, Intel Xeon).", "a run of our DFT code that needed more memory (185 atoms): 1,030 s on 16 vCPUs (AMD EPYC).", "rev-vdW-DF2 single point on a slab in our DFT code, with a search for lower electronic states (185 atoms): 585 s on 32 vCPUs (Intel Xeon).", "rev-vdW-DF2 force constants of an adsorbate by finite differences in our DFT code, 7 runs (185 atoms): 1,352 to 6,665 s each on 16 vCPUs (AMD EPYC, Intel Xeon)."]}